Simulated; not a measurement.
{"material": "amorphous Zn₄₂Ga₃₀Sn₁₄W₁₄ oxide", "nominal_atomic_percent": {"Ga": 11.67, "O": 61.09, "Sn": 5.45, "W": 5.45, "Zn": 16.34}, "how_its_cells_were_made": "The learned potential PET-MAD-S 1.6 cooled 6 melts of about 102 atoms (starting temperature 2800 to 3400 K) at 62 to 74 K/ps, with its pressure corrected to DFT's, to 45% of their starting temperature, and then to 300 K in a few ps. VASP, in r²SCAN+rVV10 without spin, then relaxed each glass's atoms and volume at 0 K. Springs kept the hot anions from pairing. So fast a quench leaves more disorder than a real glass has, and the composition may really crystallise or unmix.", "cell": "Number 6 of 6. One cell's values scatter about the glass's.", "atoms_in_the_cell": {"Ga": 12, "O": 62, "Sn": 6, "W": 5, "Zn": 17}, "structure": {"method": "A learned potential's quench, last relaxed in r²SCAN+rVV10 by our DFT code.", "cubic_cell_side_angstrom": 10.726, "positions_angstrom": {"Ga": [[3.02, 2.37, 9.87], [7.74, 9.83, 0.93], [4.06, 9.01, 5.84], [9.52, 1.2, 0.42], [6.82, 2.68, 1.85], [0.49, 1.96, 8.38], [10.6, 10.28, 2.84], [7.58, 7.54, 2.6], [2.31, 5.31, 4.0], [10.68, 4.44, 6.07], [8.96, 6.72, 10.56], [3.78, 5.27, 9.01]], "O": [[4.16, 2.59, 6.13], [6.97, 6.89, 10.03], [7.23, 7.39, 6.91], [0.5, 0.67, 4.13], [9.47, 7.9, 9.13], [9.65, 5.96, 5.97], [1.29, 1.58, 6.48], [3.57, 3.47, 8.53], [3.33, 7.39, 1.71], [2.22, 6.23, 9.35], [2.27, 4.7, 2.26], [6.57, 1.75, 5.48], [10.23, 8.7, 3.87], [5.65, 4.04, 1.94], [10.05, 2.44, 9.77], [1.96, 3.4, 0.21], [7.82, 0.4, 10.43], [6.41, 3.81, 10.1], [6.15, 1.09, 2.46], [3.66, 10.51, 7.34], [2.91, 9.37, 9.87], [5.83, 9.91, 6.04], [5.96, 6.65, 2.26], [8.71, 8.16, 1.2], [9.46, 3.08, 5.71], [9.98, 0.7, 7.66], [6.32, 9.06, 1.81], [8.26, 5.18, 0.73], [8.97, 0.11, 2.07], [3.97, 0.32, 4.83], [0.13, 6.41, 0.66], [5.28, 5.39, 7.96], [0.7, 3.79, 7.73], [8.57, 0.12, 5.07], [7.7, 2.82, 8.08], [9.76, 8.77, 6.51], [4.22, 7.7, 7.16], [3.98, 5.57, 4.61], [8.4, 2.66, 0.88], [1.52, 4.16, 5.17], [2.75, 2.07, 2.87], [3.78, 10.0, 2.06], [7.92, 3.01, 3.39], [5.54, 1.2, 8.05], [4.28, 1.1, 10.36], [1.86, 1.09, 9.28], [8.98, 6.26, 3.07], [1.13, 6.71, 3.85], [0.81, 9.21, 1.66], [0.0, 3.46, 2.73], [8.07, 9.88, 7.91], [0.95, 9.18, 8.1], [0.62, 1.28, 1.26], [5.54, 9.39, 9.25], [4.55, 8.3, 4.13], [10.27, 10.35, 10.07], [2.16, 9.04, 5.49], [1.22, 6.62, 6.94], [6.59, 5.06, 5.15], [7.48, 8.11, 4.34], [9.39, 5.37, 9.06], [4.22, 5.55, 0.01]], "Sn": [[10.65, 7.43, 2.33], [0.53, 7.81, 5.49], [6.13, 5.47, 0.5], [10.13, 1.22, 5.7], [7.73, 9.19, 6.01], [8.43, 3.68, 9.79]], "W": [[9.98, 9.54, 8.44], [5.11, 1.08, 6.21], [4.15, 10.44, 9.13], [1.48, 2.9, 1.93], [4.57, 8.44, 2.37]], "Zn": [[7.73, 0.96, 3.59], [9.03, 4.35, 2.41], [5.79, 3.43, 8.28], [8.78, 6.59, 7.65], [5.01, 5.98, 6.16], [5.99, 7.5, 8.44], [7.6, 3.45, 5.29], [2.4, 7.78, 8.02], [0.6, 5.53, 8.63], [7.51, 0.91, 8.56], [4.33, 0.94, 2.93], [2.33, 5.97, 0.68], [2.07, 0.26, 5.28], [5.45, 5.04, 3.53], [8.04, 6.3, 4.95], [1.41, 10.29, 0.13], [2.44, 3.24, 6.63]]}}, "density": {"method": "The volume that VASP's r²SCAN+rVV10 gave after the learned potential's quench.", "known_error": "It was 4% from the measured density (root mean square) in 45 oxide glasses and dense films.", "g_per_cm3": 6.15}, "thermal_conductivity": {"method": "Calculated by the harmonic theory of Allen and Feldman, in r²SCAN+rVV10 without spin, by our plane-wave PAW DFT code. That relaxed the cell's atoms again at its volume, to 0.003 eV/Å, and found its force constants by perturbation theory, at 500 eV and Γ. They were interpolated to 4×4×4 wavevectors, with the long-ranged forces of the Born charges. A mode's diffusivity sums its couplings to the others by the heat flux, and we gave that sum's delta function a Gaussian's standard deviation of 0.99 meV, which is four spacings of the lower half of the modes. The modes have Bose–Einstein statistics, and the structure is frozen at every temperature. Anharmonicity, the long free paths of sound waves, any electrons' heat and a film's interfaces are left out.", "known_error": "It usually reads low, and it failed its check on films. For about 55 bulk oxide glasses at room temperature, it gave a median 0.8 of the measured value, and 0.65 to 1.1 for eight in ten. About a quarter of those were measured as diffusivities, which we multiplied by our own heat capacities. For 19 oxide and nitride films the median was 0.8 too, but that range was 0.5 to 1.6, and it predicted the changes between one laboratory's films no better than assuming none. In–Zn and In–Ga–Zn oxides read 0.45 to 0.75, and no oxide of Hf or Zr could be checked. Other temperatures are nearly unchecked, and the cold values can be much lower still, as Si₃N₄'s was at 100 K.", "at_300_k_w_per_m_k": 0.757, "along_x_y_and_z_at_300_k_w_per_m_k": [0.763, 0.749, 0.758], "by_temperature_w_per_m_k": {"100 K": 0.429, "150 K": 0.563, "200 K": 0.652, "250 K": 0.714, "300 K": 0.757, "400 K": 0.81, "500 K": 0.839, "600 K": 0.856}}, "dielectric_response": {"method": "Perturbation theory in r²SCAN+rVV10 by our DFT code, on a shifted 2×2×2 mesh, with the ions' part from the harmonic modes at Γ. One soft mode can dominate that part in a cell.", "known_error": "These weren't themselves checked against measurements. In 356 oxide cells both constants were a median 2% above those of a method in VASP, whose static constant erred by about 25% against measured oxides. That one was 1.6 to 1.8 times too high for five of nine films with much La or Zr, and only 0.4 to 0.6 of the four highest measured constants, those of Nb₂O₅, SrTa₂O₆, LaLuO₃ and a bismuth borate.", "electronic_dielectric_constant": 4.04, "static_dielectric_constant": 14.4, "mean_born_charges_e": {"Ga": 3.06, "O": -2.04, "Sn": 3.96, "W": 5.47, "Zn": 2.27}}, "run_times": ["r²SCAN+rVV10 relaxation, perturbation theory with a field and Allen–Feldman sums in our DFT code (102 atoms): 689 s on 16 vCPUs (AMD EPYC)."]}